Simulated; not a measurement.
{"formula": "Mg4Te3S", "space_group": "Pmn2_1", "property": "point defect", "of": {"defect": "Mg vacancy", "site": ["Mg", "4b", 0.2308, 0.6783, 0.0009]}, "method": {"name": "r²SCAN+rVV10 supercell at one k-point, searched from several starting structures in PBEsol, corrected for its size, and set against HSE06's band edges", "program": "VASP 6.6.1, with our DFT code for the band edges and the permittivity, and pydefect 0.10.1 for the correction", "known_error": "This sort of defect wasn't checked systematically, but donors' levels deeper than 0.1 eV were 0.4 eV from measured ones on average, and anion vacancies' 0.6 eV; formation energies were 0.5 eV off for Schottky and Frenkel pairs, nearly all in halides, and a like calculation of neutral oxygen vacancies was 0.8 eV off."}, "notes": ["Charges from +4 to −2 were calculated, in a supercell of 48 atoms whose images lie 10.5 Å apart. There, at one mean-value k-point, away from Γ, VASP relaxed 42 defect structures with PBEsol, and then, with r²SCAN+rVV10, the best at each charge that the defect held. A relaxation stops, often at its first step in the second functional, once it is predicted to gain under 4 meV more in the first or 8 meV in the second, and that gain is counted. One that runs out of steps may have up to 50 meV left. The size correction (after Kumagai and Oba) uses a static permittivity of 7.1 to 7.6 by axis. Of three sites it is on the one that is lowest at a charge of −2, by 0.04 and 0.06 eV in PBEsol. Its other charges were started only there, and on another site its levels may differ.", "The band edges are HSE06's, by our DFT code, 3.3 eV apart. Aligned by the mean electrostatic potential, HSE06's valence-band top lies 0.30 eV below r²SCAN+rVV10's, and its conduction-band bottom 0.01 eV below r²SCAN+rVV10's, whose gap is 3.05 eV with the supercell's settings. These values leave out spin–orbit coupling, which narrows the ground state's gap by 0.18 eV. Unless it is said below, a deep level stays put while those edges move, so its depth changes by that edge's shift.", "The remaining notes are on the crystal's structure and ground state.", "The gap in r²SCAN+rVV10 is typically 20 to 30% too narrow, by our tests.", "With spin–orbit coupling a gap in r²SCAN+rVV10 is usually too narrow, so it needn't be nearer the real one than the gap without."], "caution": "Some of these results are doubtful; see the notes after them.", "structure": {"cell": {"a": 8.837, "b": 7.648, "c": 7.172}, "sites": [["Mg", "2a", 0, 0.1335, 0], ["Mg", "2a", 0, 0.8259, 0.4546], ["Mg", "4b", 0.2308, 0.6783, 0.0009], ["Te", "2a", 0, 0.1581, 0.6114], ["Te", "4b", 0.2481, 0.3301, 0.1127], ["S", "2a", 0, 0.8285, 0.1112]], "relaxed_in": "r²SCAN+rVV10", "starting_structure": "a calculated one from the Alexandria database"}, "values": {"stable_charges": null, "transition_levels": null, "formation_energy_with_fermi_level_at_valence_band_top_eV": null, "formation_energy_with_fermi_level_in_mid_gap_eV": null}, "ground_state": {"method": "r²SCAN+rVV10", "program": "our DFT code", "energy_above_hull_meV_per_atom": 28, "magnetic_order": "none"}, "notes_on_the_results": {"notes": ["The defect's levels aren't settled, since at a charge of +2 and 0 the whole cell rearranged. Started from the same rearrangement, the perfect supercell gains nothing that matters in PBEsol, so the rearrangement is the defect's own, and reaches too far for this cell.", "The study goes on without counting those runs of the defect, so none of the numbers below is settled. As the Fermi level rises through the gap, the defect's charge goes from +2 to +1, then −1, then −2. (+2/+1) lies 0.48 eV above the valence-band top and 2.86 eV below the conduction-band bottom. (+1/−1) isn't settled: at a charge of 0, a state that holds its hole may be missing. The charge of +1 may not be stable at all, since the state at a charge of 0 may lie lower. (−1/−2) lies 1.80 eV above the valence-band top and 1.54 eV below the conduction-band bottom: its hole traps itself on a single Te (one with 3 Mg neighbours). That comes from the closed shell's own orbital, counted from the band edge, which avoids the self-interaction that spreads such a carrier. This level moves with that edge, so HSE06's shift is no part of its depth.", "At a charge of −2, its nearest S (at first 2.47 Å away) moves about 0.05 Å outwards, and its 3 nearest Te (at first 2.79 Å away) move about 0.1 Å inwards. At a charge of +1, with one unpaired electron and 81% of the atoms' spin on two Te, one Te atom nearby moves 1.6 Å towards the site, and then has 2 Te at 2.82 to 3.35 Å and 1 Mg at 2.95 Å. At a charge of +2, one Te atom nearby moves 3.2 Å, into the empty site, and then has 1 S at 2.83 Å and 2 Te at 2.89 Å. At a charge of −1 the defect has the trapped hole. 70% of its orbital is on one Te, with 13% on another Te nearby. The first Te's 3 bonds to Mg, of 2.72 Å, lengthen by between 0.07 and 0.13 Å. The Te moves 0.37 Å relative to those neighbours.", "Formation energy, not settled: 1.60 eV with the Fermi level in mid-gap (1.39 eV at the valence-band top and −1.61 eV at the conduction-band bottom), under the conditions of growth that favour the defect most, with a chemical potential, counted from the element at 0 K, of −1.97 eV for Mg, in equilibrium with solid MgTe from the Materials Project and solid MgTe₂ from the Materials Project. Under the conditions that favour it least, it costs 1.97 eV more. Where the energy is below zero, the defect would form until it had moved the Fermi level. These energies put the crystal 28 meV per atom above its competing phases of other formulas, which is within the functional's error, so it is taken as level with them, which narrows the chemical potentials' range or fixes them.", "At a charge of −1 the defect can capture an electron from the conduction-band bottom, which frees 1.54 eV. Its luminescence isn't settled, since its levels aren't, so these numbers are only for information. The atoms then move, by 6.3 amu^½ Å in mass-weighted distance, and give 0.55 eV to phonons, so the emission peaks at 0.99 eV. Of that relaxation, 0.13 eV is the correction for the cell's size, mostly for the ions' polarisation beyond it. The motion and its forces are only those within the cell. By the forces that set off that motion, the phonons' mean energy is 24 meV, and so the Huang–Rhys factor is 23. That makes the band 0.27 eV wide at half its height in the cold, and 0.41 eV at 300 K. The two states' parabolas cross 0.44 eV up, which is the classical barrier to capture without light. Any error in HSE06's gap passes into these energies.", "At a charge of +2, +1 and 0 at least one starting structure didn't settle, or rearranged the whole cell, and is left out. At a charge of 0 or above, the vacancy's holes can bond the anions around it in many ways. So further starting structures brought those anions together, or moved one towards the empty site. The most promising new structures, if any, were also relaxed in r²SCAN+rVV10, and count where it finds them clearly lower. A still lower one isn't ruled out.", "These further numbers aren't settled. States at a charge of +2 and 0 aren't counted, since the whole cell rearranged. If they are counted, then by r²SCAN+rVV10's own states, at +4, +3, +2, +1, 0, −1 and −2, without the trapped one, (+2/0) lies 0.78 eV above the valence-band top, and (0/−1) lies 1.14 eV above the valence-band top.", "At a charge of +2 it has in effect become Te on Mg's site beside a vacancy of Te. No barrier to that change was calculated, so a plain vacancy may persist, with other levels. Only the nearest neighbours are listed, so longer bonds may be left out.", "The remaining notes are on the crystal's structure and ground state.", "Learned potentials relaxed some other structures of this formula and put them higher, and DFT didn't calculate them, so one may still be lower."]}, "run_times": {"this_property": ["Our DFT code, r²SCAN single point, 2 runs (16 atoms): 15 s (24 k-points) and 38 s (96 k-points) on 4 vCPUs (AMD EPYC).", "Our DFT code, r²SCAN single point with band energies (16 atoms, 24 k-points, bands at 57 k-points): 16 s on 16 vCPUs (AMD EPYC).", "Our DFT code, r²SCAN single point with band energies, 2 runs (16 atoms): 25 s (24 k-points, bands at 11 k-points) and 28 s (54 k-points, bands at 4 k-points) on 4 vCPUs (AMD EPYC).", "Our DFT code, HSE06 single point with band energies (16 atoms, 3×3×3 k-mesh, bands at 3 k-points): 2.4 min on 16 vCPUs (AMD EPYC).", "Our DFT code, r²SCAN DFPT Γ-point phonons, permittivity and Born charges with their ground state (16 atoms, 24 k-points, further k-points of its own for the field's response): 1.7 min on 16 vCPUs (AMD EPYC).", "pydefect, finite-size charge corrections, 46 runs: 2 to 3 s each on 4 vCPUs (AMD EPYC), summing to 2.1 min.", "Its runs, timed or not, include those on the perfect crystal, and any on an element, but not those behind its hull of competing phases."]}}